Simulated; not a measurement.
{"formula": "Sr2Zn(BO3)2", "space_group": "C2/m", "property": "band gap", "method": {"name": "HSE06, without phonons or spin–orbit coupling, but for the values that name the coupling", "program": "dft"}, "structure": {"cell": {"a": 9.151, "b": 5.118, "c": 6.075, "beta": 117.88}, "sites": [["Sr", "4i", 0.2071, 0, 0.6866], ["Zn", "2a", 0, 0, 0], ["B", "4i", 0.4432, 0, 0.2366], ["O", "4i", 0.2772, 0, 0.1628], ["O", "8j", 0.0299, 0.2677, 0.2727]], "relaxed_in": "r²SCAN", "starting_structure": "a calculated one from the Open Quantum Materials Database"}, "values": {"band_gap_eV": 5.83, "gap_type": "direct", "valence_top_at": "Γ", "conduction_bottom_at": "Γ", "least_direct_gap_eV": 5.83, "band_gap_with_spin_orbit_eV": 5.83}, "ground_state": {"method": "r²SCAN", "program": "dft", "energy_above_hull_meV_per_atom": 10, "band_gap_eV": 4.63, "magnetic_order": "none"}, "notes_on_the_results": {"notes": ["Spin–orbit coupling doesn't change the gap in r²SCAN on this structure, and so is taken not to change HSE06's."], "on_the_method": {"known_error": "In our tests on crystals other than halides to which it gave 4 to 6 eV, HSE06 missed 14 measured band gaps by 0.4 eV on average, nearly always too narrow, and 28 edges of absorption by as much, either way."}}, "run_times": {"this_property": ["HSE06 single point with band energies (11 atoms, 45 k-points, bands at 3 k-points): 13 s on 16 vCPUs (AMD EPYC).", "r²SCAN+SOC single point with band energies (11 atoms, 72 k-points, with a search for the band edges over many further k-points): 10 s on 16 vCPUs (AMD EPYC).", "Together these used 6.1 vCPU-minutes.", "Of these, the runs added for a study of the band edges with spin–orbit coupling (methods run: r²SCAN+SOC) used 2.7 vCPU-minutes.", "A calculation may also rest on runs that weren't added for it."]}}